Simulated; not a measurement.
{"formula": "LaSeF", "space_group": "P6_3/mmc", "property": "effective masses", "method": {"name": "r²SCAN without spin–orbit coupling or phonons, as the bare bands' conductivity masses, averaged over each edge's carriers at 300 K", "program": "The DFT code and BoltzTraP2 26.3.1", "known_error": "In our tests against HSE06 with spin–orbit coupling, r²SCAN's mean masses were 8% off for the electrons of 12 semiconductors and 13% off for the holes of nine, which were mostly too light."}, "notes": ["A carrier's mass is the harmonic mean over directions.", "The distance to the next band is the least at one k-point, among the states within 0.1 eV of the edge.", "The remaining notes are on the crystal's structure and ground state.", "The gap in r²SCAN is typically 20 to 30% too narrow, by our tests."], "caution": "The crystal's structure or ground state is in some doubt; see the notes after the results.", "structure": {"cell": {"a": 4.223, "c": 8.246}, "sites": [["La", "2c", "1/3", "2/3", 0.25], ["Se", "2a", 0, 0, 0], ["F", "2d", "1/3", "2/3", 0.75]], "relaxed_in": "r²SCAN", "starting_structure": "a calculated one from the Materials Project"}, "values": {"electron_mass_mₑ": 0.48, "electron_masses_by_direction_mₑ": {"in the ab plane": 0.53, "along c": 0.4}, "electron_density_of_states_mass_mₑ": 0.46, "effective_density_of_conduction_states_at_300_K_per_cm3": 7.9e+18, "conduction_bottom_at": "Γ", "distance_to_the_next_conduction_band_eV": 1.18, "hole_mass_mₑ": 1.2, "hole_masses_by_direction_mₑ": {"in the ab plane": 1.3, "along c": 0.98}, "hole_density_of_states_mass_mₑ": 2.1, "effective_density_of_valence_states_at_300_K_per_cm3": 7.6e+19, "valence_top_at": "Γ", "distance_to_the_next_valence_band_eV": 0.0}, "ground_state": {"method": "r²SCAN", "program": "dft", "energy_above_hull_meV_per_atom": 0, "magnetic_order": "none"}, "notes_on_the_results": {"notes": ["Three bands meet at the valence top.", "The remaining notes are on the crystal's structure and ground state.", "Only estimates put some other structures of this formula higher, so one may still be lower. They rest partly on a stored DFT result in the DFT code's r²SCAN+D4, shifted by a fit to the scale of the DFT code's r²SCAN, and partly on structures that a learned potential relaxed, and DFT didn't."]}, "run_times": {"this_property": ["r²SCAN single point with band energies, 4 runs (6 atoms, 108 k-points): from 2 s (bands at 20 k-points) to 5 s (bands at 68 k-points) on 4 vCPUs (AMD EPYC), summing to 15 s.", "r²SCAN single point with band energies, 2 runs (6 atoms, 108 k-points, bands at 320 k-points): 4 to 7 s each on 16 vCPUs.", "BoltzTraP2, band interpolation and Boltzmann transport (6 atoms, 5 bands, 187 irreducible k-points): 15 s on 4 vCPUs (Intel Xeon).", "Together these used 4.9 vCPU-minutes."]}}